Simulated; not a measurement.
{"formula": "Pt2Zn3In2", "space_group": "P6_3/mmc", "property": "relaxed structure and formation energy", "method": {"name": "r²SCAN", "program": "our DFT code", "known_error": "On alloys and other crystals with few anions or none in our tests, it missed measured formation enthalpies by 0.05 eV per atom and volumes by 1.5% on average. Its competing phases and elements may have used any of our builds. Put on one zero, their energies agreed within 0.13 meV per atom in nine of ten, but about one magnetic run in fifty ended in another state."}, "notes": ["A learned potential took the relaxation's first steps, and DFT finished it. No distortion of lower symmetry was looked for, except any that an order of spins or orbitals brings, so the crystal may be unstable against one.", "The values with spin–orbit coupling rest on a further run, with no atom moved. All the others leave it out. In our tests on six compounds, our DFT code and VASP differed by 0.01 eV per atom on average in the coupling's effect on the formation energy.", "The hull is built from a list of measured and predicted phases of these elements, in the same method. Most of those were relaxed by a learned potential and then loosely by DFT, which in a few left the potential's cell as it was.", "In our tests the cohesive energies of 22 transition metals missed by 0.4 eV per atom on average, and a compound carries its elements' errors in proportion.", "The states at the Fermi level are averaged over about 0.1 eV.", "A label such as Pt1 counts that element's sites, in the structure's order.", "The formation energy is relative to fcc Pt, hcp Zn and tetragonal In.", "Our list of phases has no other structure of this formula, so none was compared."], "structure": {"cell": {"a": 4.345, "c": 15.51}, "sites": [["Pt", "2a", 0, 0, 0], ["Pt", "2c", "1/3", "2/3", 0.25], ["Zn", "2d", "1/3", "2/3", 0.75], ["Zn", "4e", 0, 0, 0.1683], ["In", "4f", "1/3", "2/3", 0.072]], "relaxed_in": "r²SCAN", "before_relaxation": {"source": "a calculated one, made by putting other elements into a structure from the Materials Project or the Crystallography Open Database and relaxing it with the learned potential PET-OMat", "space_group": "P6_3/mmc", "cell": {"a": 4.399, "c": 15.718}, "sites": [["Pt", "2a", 0, 0, 0], ["Pt", "2c", "1/3", "2/3", 0.25], ["Zn", "2d", "1/3", "2/3", 0.75], ["Zn", "4e", 0, 0, 0.1673], ["In", "4f", "1/3", "2/3", 0.0709]]}}, "values": {"formation_energy_eV_per_atom": -0.491, "energy_above_hull_meV_per_atom": 21, "cohesive_energy_eV_per_atom": 3.43, "band_gap_eV": 0.0, "states_at_fermi_level_per_eV_per_atom": 0.37, "unenhanced_sommerfeld_coefficient_mJ_per_K2_per_mol_of_atoms": 0.87, "density_g_per_cm3": 10.69, "volume_Å3_per_atom": 18.11, "magnetic_order": "none", "formation_energy_with_spin_orbit_eV_per_atom": -0.477, "band_gap_with_spin_orbit_eV": 0.0, "states_at_fermi_level_with_spin_orbit_per_eV_per_atom": 0.37, "dimensions_of_bonding": 3, "is_polar": false, "nearest_neighbours_Å": {"Pt–Zn": 2.51, "Zn–Zn": 2.53, "Pt–In": 2.75}, "neighbours": {"Pt1": "2 Zn at 2.61 Å and 6 In at 2.75 Å", "Pt2": "9 Zn (3 at 2.51 and 6 at 2.81 Å) and 2 In at 2.76 Å", "Zn1": "3 Pt at 2.51 Å and 6 Zn at 2.81 Å", "Zn2": "4 Zn (1 at 2.53 and 3 at 2.81 Å), 4 Pt (1 at 2.61 and 3 at 2.81 Å) and 3 In at 2.92 Å", "In": "4 Pt (3 at 2.75 and 1 at 2.76 Å), 3 Zn at 2.92 Å and 3 In at 3.36 Å"}, "lowest_mixture_of_other_formulas": [{"formula": "PtZn3", "space_group": "I4/mmm", "share_of_atoms": 0.571, "formation_energy_eV_per_atom": -0.441, "structure_is_from": "the Materials Project"}, {"formula": "PtIn2", "space_group": "Fm-3m", "share_of_atoms": 0.429, "formation_energy_eV_per_atom": -0.608, "structure_is_from": "the Materials Project"}], "energy_above_that_mixture_meV_per_atom": 21}, "notes_on_the_results": {"notes": ["No lower state came from starting with parallel spins."]}, "run_times": {"relaxation_and_ground_state": ["The learned potential PET-MAD, first guess at the structure, which DFT may not use (14 atoms): 19 s on 4 vCPUs (AMD EPYC).", "Our DFT code, r²SCAN single point, 5 runs (14 atoms): from 10 s (192 k-points, light settings) to 23 s (576 k-points) on 4 vCPUs (AMD EPYC), summing to 74 s.", "Our DFT code, r²SCAN relaxation, 2 runs (14 atoms): 10 s (243 k-points, 5 steps) and 14 s (576 k-points, 4 steps) on 16 vCPUs (AMD EPYC).", "Our DFT code, r²SCAN single point with band energies (14 atoms, 243 k-points, bands at 101 k-points): 15 s on 16 vCPUs (AMD EPYC).", "Our DFT code, r²SCAN single point with density of states (14 atoms, 98 k-points, 784-point k-mesh for the density of states): 10 s on 16 vCPUs (AMD EPYC).", "Our DFT code, r²SCAN+SOC single point with density of states (14 atoms, 98 k-points, 784-point k-mesh for the density of states): 26 s on 16 vCPUs (AMD EPYC).", "Together these used 26 vCPU-minutes."]}}